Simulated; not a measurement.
{"film": "amorphous In–Zn oxide (In:Zn = 1:3)", "defect": "one added H", "method": "Plane-wave PAW DFT in VASP 6.6.1, with the potentials In_d, Ga_d_GW, Zn, O and H, at 450 eV, in a periodic amorphous cell of about 72 metal atoms, made self-consistent at the one k-point (¼, ¼, ¼). Each run begins with a rough one in PBEsol, which in a charged cell gives a BRMIX warning, as it starts from neutral atoms. Every run is a single point at a structure that r²SCAN relaxed in our DFT code, in a cell that a learned potential had quenched. A defect's structure is a minimum from a search about one site. It needn't be the lowest there, nor its charge the stable one. The cell has one defect for about 100 O, and a uniform background cancels any charge. Its O are matched to the perfect film's by the least movement, which also names any vacant site, and a distance from the defect is from the nearest of that site and its H. r²SCAN and LAK are meta-GGAs, and HSE06 is a screened hybrid. A hyperfine coupling, as ESR or ENDOR sees it, is between the cell's one unpaired electron and a nucleus, with the atoms at rest, scalar relativity and no spin–orbit coupling. It has an isotropic (Fermi contact) part and a dipolar one, and its principal values include both. The core's polarisation is included for O, and left out for the metals. The nuclear g-factors are 5.586 for ¹H, −0.758 for ¹⁷O, 1.231 for ¹¹⁵In, 1.344 for ⁶⁹Ga and 0.350 for ⁶⁷Zn, from PySCF's table. An atom's spin is that within its own sphere, so the atoms' spins add up to less than one, and H's small sphere holds only about 37% of a neutral H atom's. The spread is the share of the atoms over which the spin lies, by the participation ratio of their spins' sizes. The pattern's standard deviation is that in field of all the ESR lines together, resolved splittings included, from the couplings of all the cell's In, Ga and H, taken as those isotopes, over all directions, at a g of 2 and in a much greater field. It isn't one line's width, and where one nucleus gives most of it, ESR may see separate lines. In, Ga and Zn count as bonded to O within 2.65, 2.35 and 2.5 Å, and to H within 2.45, 2.2 and 2.25, and H to O within 1.3.", "film's_making": "The film is modelled by 7 cubic, periodic and stoichiometric cells of 153 atoms, with no surface and no hydrogen of their own. A learned potential cooled each from a melt, at 30 K/ps from 1,900 to 700 K, at no pressure. Most compositions were cooled more slowly, but those like this one then tend to crystallise. 3 more of this film's cells were dropped for beginning to crystallise. r²SCAN relaxed the cells to zero pressure, though a cube keeps a shear stress of about 1 GPa, and aged them: it put a vacancy (neutral, and +2) or a proton at each O, or a hydride beside each metal atom, relaxed, undid that and relaxed again, and kept any form that was over 0.04 eV lower with no O–O or metal–metal bond. A wider search can still find lower ones. A sputtered or ALD film isn't made so, and its structure may differ.", "known_errors": "Such a form is almost never the stable one, and many sites have none. Of about 2,100, 99% lay over the mean of the two neighbouring charges in HSE06, and a neutral H atom by 1.7 to 3.2 eV. In eight small radicals in r²SCAN, each element's largest principal values were on average within 3% of those of PySCF with all electrons. In another, whose spin lies in a p orbital of O, r²SCAN's isotropic part there was 50% too large, and HSE06's 4%. At a Zn with spin in its d shell, the core's term that is left out can exceed the isotropic coupling. In six defects' cells in r²SCAN, four k-points moved the largest isotropic coupling by at most 3%, though in three the gap closed, so a larger cell, which wasn't tried, might not hold the electron so. LAK's and HSE06's values are at r²SCAN's structure, and would differ at their own. No second code has repeated a film.", "lab_check": "Against the largest principal values at ten nuclei, of interstitial Zn in ZnSe, H in CaF₂, muonium in MgO and the radicals ZnH, GaO and InO, HSE06's median miss was 5%, with eight within 30%, which passes our bars of 15% and three quarters. r²SCAN's was 5%, and LAK's 6%. But the only Ga and In among them, in GaO and InO, were 46 and 68% too small in HSE06, 30 and 44% in r²SCAN, and 10 and 12% in LAK. We found no measured coupling of a vacancy, or in a film.", "series": "Hyperfine couplings: added H atoms in amorphous In–Zn oxide (In:Zn = 1:3)", "cell": {"name": "cell 2, site 122", "atoms_with_no_defect": "In18 Zn54 O81", "side_Å": 12.27, "film's_density_g/cm³": 6.03}, "charge": "0", "hydrogen_is": "H on metal", "about_this_form": ["This form is a minimum in r²SCAN, but not in HSE06. Relaxing it in HSE06 in our DFT code led to another structure, with a move of 2.4 Å and a formation energy about 2.7 eV lower, whose highest electron lies in the conduction band. All values here, HSE06's included, are at r²SCAN's structure."], "electrons": "one fewer than O²⁻, OH⁻, H⁻ and H₂ need, as with a neutral H atom or a hole on O", "energy_over_the_mean_of_the_two_neighbouring_charges'_forms_(at_−1,_the_one_that_was_searched_as_H⁻_on_metal)_in_HSE06_in_dft,_which_is_positive_if_this_form_is_never_the_stable_one_eV": 2.01, "spin's_spread": {"r²SCAN": 0.053, "LAK": 0.052, "HSE06": 0.043}, "atom_with_the_most_spin_in_its_sphere": {"r²SCAN": "H 153", "LAK": "H 153", "HSE06": "H 153"}, "nuclei,_which_are_any_H_and_the_atoms_with_the_most_spin_or_contact_density": [{"nucleus": "¹H of atom 153", "neighbours_(and_how_many_O_each_metal_has)": "Zn at 1.74 Å (5 O), Zn at 1.84 Å (4 O); nearest O at 2.30 and 2.35 Å", "spin_in_s,_p_and_d": {"r²SCAN": "0.196 0.001 0.000", "LAK": "0.196 0.001 0.000", "HSE06": "0.229 0.000 0.000"}, "isotropic_coupling_MHz": {"HSE06": 873}, "principal_values_MHz": {"HSE06": [869, 873, 876]}}, {"nucleus": "¹⁷O of atom 139", "neighbours_(and_how_many_O_each_metal_has)": "Zn at 1.95 Å (4 O), Zn at 1.97 Å (4 O), Zn at 1.98 Å (4 O), Zn at 2.00 Å (5 O)", "from_the_defect_Å": 2.35, "in_the_perfect_film": "Zn at 1.93 Å (4 O), Zn at 1.96 Å (5 O), Zn at 1.97 Å (4 O), Zn at 2.01 Å (5 O)", "moved_from_there_Å": 0.08, "spin_in_s,_p_and_d": {"r²SCAN": "0.005 0.140 0.000", "LAK": "0.005 0.150 0.000", "HSE06": "0.005 0.143 0.000"}, "isotropic_coupling_MHz": {"HSE06": -34.5}, "principal_values_MHz": {"HSE06": [-7.0, -7.1, -89.5]}}, {"nucleus": "¹⁷O of atom 145", "neighbours_(and_how_many_O_each_metal_has)": "Zn at 2.06 Å (4 O), In at 2.11 Å (5 O), In at 2.25 Å (6 O), In at 2.33 Å (6 O), Zn at 2.50 Å (5 O); H at 2.30 Å", "from_the_defect_Å": 2.3, "in_the_perfect_film": "Zn at 1.99 Å (4 O), In at 2.10 Å (5 O), In at 2.25 Å (6 O), In at 2.38 Å (6 O)", "moved_from_there_Å": 0.12, "spin_in_s,_p_and_d": {"r²SCAN": "0.005 0.090 0.000", "LAK": "0.005 0.094 0.000", "HSE06": "0.005 0.093 0.000"}, "isotropic_coupling_MHz": {"HSE06": -38.0}, "principal_values_MHz": {"HSE06": [-20.1, -20.2, -73.6]}}, {"nucleus": "⁶⁷Zn of atom 28", "neighbours": "O at 2.00, 2.04, 2.09, 2.11 and 2.37 Å; H at 1.74 Å; nearest metal Zn at 2.78 Å", "from_the_defect_Å": 1.74, "in_the_perfect_film": "O at 2.01, 2.05, 2.05, 2.08 and 2.15 Å; nearest metal Zn at 2.74 Å", "moved_from_there_Å": 0.15, "spin_in_s,_p_and_d": {"r²SCAN": "-0.009 0.007 0.066", "LAK": "-0.010 0.005 0.070", "HSE06": "-0.010 0.009 0.059"}, "isotropic_coupling_MHz": {"HSE06": -46.2}, "principal_values_MHz": {"HSE06": [-30.1, -47.7, -60.8]}}, {"nucleus": "⁶⁷Zn of atom 59", "neighbours": "O at 2.00, 2.00, 2.02 and 2.06 Å; H at 1.84 Å; nearest metal Zn at 2.85 Å", "from_the_defect_Å": 1.84, "in_the_perfect_film": "O at 1.99, 1.99, 2.00 and 2.01 Å; nearest metal Zn at 3.04 Å", "moved_from_there_Å": 0.21, "spin_in_s,_p_and_d": {"r²SCAN": "-0.005 0.001 0.045", "LAK": "-0.005 0.000 0.047", "HSE06": "-0.005 0.003 0.038"}, "isotropic_coupling_MHz": {"HSE06": -24.6}, "principal_values_MHz": {"HSE06": [-13.1, -27.9, -32.7]}}, {"nucleus": "¹¹⁵In of atom 1", "neighbours": "O at 2.12, 2.12, 2.16, 2.25, 2.36 and 2.41 Å; nearest metal In at 3.33 Å", "from_the_defect_Å": 2.87, "in_the_perfect_film": "O at 2.11, 2.11, 2.15, 2.25, 2.38 and 2.40 Å; nearest metal In at 3.32 Å", "moved_from_there_Å": 0.04, "spin_in_s,_p_and_d": {"r²SCAN": "-0.001 -0.002 0.000", "LAK": "-0.001 -0.002 0.000", "HSE06": "-0.001 -0.002 0.000"}, "isotropic_coupling_MHz": {"HSE06": -34.5}, "principal_values_MHz": {"HSE06": [-33.5, -34.5, -35.5]}}, {"nucleus": "¹¹⁵In of atom 4", "neighbours": "O at 2.00, 2.07, 2.11, 2.23 and 2.24 Å; nearest metal In at 3.18 Å", "from_the_defect_Å": 3.2, "in_the_perfect_film": "O at 2.00, 2.08, 2.10, 2.24 and 2.25 Å; nearest metal In at 3.17 Å", "moved_from_there_Å": 0.1, "spin_in_s,_p_and_d": {"r²SCAN": "-0.001 -0.001 0.000", "LAK": "-0.001 -0.002 0.000", "HSE06": "-0.001 -0.001 0.000"}, "isotropic_coupling_MHz": {"HSE06": -25.0}, "principal_values_MHz": {"HSE06": [-24.0, -24.7, -26.3]}}], "ESR_pattern's_standard_deviation_mT": {"whole": {"r²SCAN": 14.5, "LAK": 14.5, "HSE06": 16.4}, "without_the_nucleus_that_adds_most": {"r²SCAN": 5.1, "LAK": 5.4, "HSE06": 5.2}}, "run_times": ["r²SCAN single point with spin, and hyperfine couplings, in VASP (154 atoms): 1,134 s on 16 vCPUs (Intel Xeon).", "LAK single point with spin, and hyperfine couplings, in VASP (154 atoms): 1,010 s on 16 vCPUs (Intel Xeon).", "HSE06 single point with spin, and hyperfine couplings, in VASP (154 atoms): 2,784 s on 32 vCPUs (AMD EPYC)."]}